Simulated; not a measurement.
{"formula": "NaNiAsO4", "space_group": "R-3", "property": "lattice thermal conductivity", "of": {"temperature_K": 300}, "method": {"name": "the phonons' Boltzmann equation by relaxation times, with three-phonon and isotope scattering but none by spins, and wave-like tunnelling between branches, on forces from r²SCAN+U", "program": "The DFT code and phono3py 4.13, with our own scripts for the force constants", "known_error": "In our tests near 300 K, some in PBEsol, crystals that were too anharmonic for this method or had imaginary modes came out at 0.3 to 4 times the measured value."}, "notes": ["The crystal is taken as perfectly ordered, and any mixing of its elements on one kind of site, as in a solid solution, would usually lower the conductivity, and greatly if their masses differ widely.", "An element's sites are numbered in the order in which the structure lists them.", "Wavevectors q are in the reciprocal axes of the conventional cell.", "The remaining notes are on the crystal's structure and ground state.", "In our tests on oxides of divalent Mn or Ni, the gap in r²SCAN with a U was mostly too narrow, by up to 1.8 eV.", "r²SCAN+U can choose the wrong magnetic order, or give one to a crystal that really has none."], "caution": "Some of these results are doubtful; see the notes after them.", "values": {"conductivity_W_per_m_K": null}, "structure": {"cell": {"a": 4.955, "c": 26.396}, "sites": [["Na", "6c", 0, 0, 0.2129], ["Ni", "6c", 0, 0, 0.3357], ["As", "6c", 0, 0, 0.0664], ["O", "6c", 0, 0, 0.129], ["O", "18f", -0.0007, 0.3434, 0.3791]], "relaxed_in": "r²SCAN+U (U = 2.4 eV on Ni)", "starting_structure": "a calculated one from the Materials Project"}, "ground_state": {"method": "r²SCAN+U", "program": "dft", "energy_above_hull_meV_per_atom": 0, "magnetic_order": "antiferromagnetic"}, "notes_on_the_results": {"notes": ["The conductivity isn't settled, since the fitted force constants give imaginary phonons, among them one of 39i cm⁻¹ at q = (1/3, 1/3, 0) (in the Brillouin zone of R-3), moving the atoms mostly perpendicular to c, with 55% of its kinetic energy on Na and 40% on O (33% on O1), so the crystal may be unstable at 0 K in this method, though the error from the fit or the k-points can be as large in a soft mode.", "With the imaginary modes simply left out, phono3py gives 0.97 W/(m K) at 300 K, as a mean over directions, with principal values from 0.92 to 1.1. That is by relaxation times and tunnelling, and without four-phonon scattering. It may be far off, and counts as no value. In our test in DFT, five real crystals with modes of up to 110i cm⁻¹ came out at 0.3 to 1.9 times their measured conductivities.", "The forces are those of the antiferromagnetic state that was calculated, at 0 K. Its spins then have less symmetry than the crystal, so the fit averages the force constants over their domains, and misses the harmonic forces by 0.8%. Heat that the spins carry is left out, and so is their scattering of phonons. That scattering would lower the lattice's part, above all where the spins are disordered. In our test at 300 K, MnF₂, MnO and MnTe, and NiO and Fe₂O₃ with a U, came out at 0.7 to 1.4 times their measured conductivities, but Cr₂O₃ at 3.4 times.", "A separate calculation of its harmonic spectrum, by frozen waves, found no imaginary mode at its own wavevectors."]}, "run_times": {"this_property": ["Drawing of randomly displaced supercells: 2 s on 4 vCPUs (AMD EPYC).", "r²SCAN+U single point, 54 runs (spin-polarised): from 19 s (84 atoms, 4 k-points) to 2.0 min (140 atoms, 2×2×2 k-mesh) on 16 vCPUs (AMD EPYC), summing to 39 min.", "PBEsol+U single point, 2 runs (28 atoms, spin-polarised): 9 s (24 k-points) and 24 s (120 k-points) on 16 vCPUs (AMD EPYC).", "PBEsol+U relaxation (28 atoms, 24 k-points, spin-polarised, 5 steps): 19 s on 16 vCPUs (AMD EPYC).", "PBEsol+U single point with band energies, 2 runs (28 atoms, 120 k-points, spin-polarised): 29 s (bands at 23 k-points) and 56 s (bands at 131 k-points) on 16 vCPUs (AMD EPYC).", "PBEsol+U DFPT permittivity and Born charges with their ground state (28 atoms, 24 k-points, further k-points of its own for the field's response, spin-polarised): 71 s on 16 vCPUs (AMD EPYC).", "phono3py, harmonic phonons, after a fit of force constants to given forces (14 atoms, 729 q-points): 43 s on 16 vCPUs (AMD EPYC).", "phono3py, phonon Boltzmann transport by relaxation times with three-phonon scattering, after a fit of force constants to given forces (14 atoms, 729 q-points): 4.1 min on 16 vCPUs (AMD EPYC).", "Together these used 13 vCPU-hours."]}}